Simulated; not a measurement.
{"formula": "Lu(OH)2Cl", "space_group": "P2_1/m", "property": "effective masses", "method": {"name": "r²SCAN+rVV10 without spin–orbit coupling or phonons, as the bare bands' conductivity masses, averaged over each edge's carriers at 300 K", "program": "The DFT code and BoltzTraP2 26.3.1", "known_error": "In our tests against HSE06 with spin–orbit coupling, r²SCAN's mean masses were 8% off for the electrons of 12 semiconductors and 13% off for the holes of nine, which were mostly too light."}, "notes": ["The layers lie in the ab plane.", "A carrier's mass is the harmonic mean over directions.", "The distance to the next band is the least at one k-point, among the states within 0.1 eV of the edge.", "r²SCAN puts lutetium's filled 4f level too high, so it may form the valence top here or mix into it, where a real crystal's doesn't.", "The remaining notes are on the crystal's structure and ground state.", "The gap in r²SCAN+rVV10 is typically 20 to 30% too narrow, by our tests."], "structure": {"cell": {"a": 6.13, "b": 3.493, "c": 6.518, "beta": 104.91}, "sites": [["Lu", "2e", 0.2203, 0.25, 0.3927], ["O", "2e", 0.0437, 0.25, 0.6603], ["O", "2e", 0.6053, 0.25, 0.4069], ["H", "2e", 0.133, 0.25, 0.8064], ["H", "2e", 0.6269, 0.25, 0.2648], ["Cl", "2e", 0.7267, 0.25, 0.9238]], "relaxed_in": "r²SCAN+rVV10", "starting_structure": "a measured one from the Crystallography Open Database"}, "values": {"electron_mass_mₑ": 1.0, "electron_masses_by_direction_mₑ": {"along b": 0.77, "at 7° from [101]": 0.9, "at 11° from [10−1]": 1.9}, "electron_mass_within_layers_mₑ": 1.0, "electron_density_of_states_mass_mₑ": 1.0, "effective_density_of_conduction_states_at_300_K_per_cm3": 2.7e+19, "conduction_bottom_at": "Γ", "distance_to_the_next_conduction_band_eV": 0.55, "hole_mass_mₑ": 1.7, "hole_masses_by_direction_mₑ": {"at 6° from a": 0.79, "at 6° from the normal to the ab plane": 3.8, "along b": 4.8}, "hole_mass_within_layers_mₑ": 1.4, "hole_density_of_states_mass_mₑ": 2.4, "effective_density_of_valence_states_at_300_K_per_cm3": 9.2e+19, "valence_top_at": "Γ", "distance_to_the_next_valence_band_eV": 0.13}, "ground_state": {"method": "r²SCAN+rVV10", "program": "dft", "energy_above_hull_meV_per_atom": 0, "magnetic_order": "none"}, "run_times": {"this_property": ["r²SCAN+rVV10 single point with band energies, 5 runs (12 atoms, 72 k-points): from 5 s (bands at 258 k-points) to 9 s (bands at 320 k-points) on 16 vCPUs (AMD EPYC), summing to 37 s.", "BoltzTraP2, band interpolation and Boltzmann transport (12 atoms, 4 bands, 629 irreducible k-points): 6 s on 4 vCPUs (AMD EPYC).", "Together these used 10 vCPU-minutes."]}}